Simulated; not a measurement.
{"formula": "EuCu5In", "space_group": "R-3m", "property": "relaxed structure and formation energy", "method": {"name": "r²SCAN", "program": "dft", "known_error": "On alloys and other crystals with few anions or none in our tests, it missed measured formation enthalpies by 0.05 eV per atom and volumes by 1.5% on average. Its competing phases and elements may have used any of our builds. Put on one zero, their energies agreed within 0.13 meV per atom in nine of ten, but about one magnetic run in fifty ended in another state."}, "notes": ["A learned potential took the relaxation's first steps, and DFT finished it. No distortion of lower symmetry was looked for, except any that an order of spins or orbitals brings, so the crystal may be unstable against one.", "The hull is built from a list of measured and predicted phases of these elements, in the same method. Most of those were relaxed by a learned potential and then loosely by DFT, which in a few left the potential's cell as it was.", "In our tests the cohesive energies of 22 transition metals missed by 0.4 eV per atom on average, and a compound carries its elements' errors in proportion.", "The states at the Fermi level are averaged over about 0.1 eV.", "A label such as Eu1 counts that element's sites, in the structure's order.", "The formation energy is relative to distorted bcc Eu (antiferromagnetic in r²SCAN), fcc Cu and tetragonal In.", "r²SCAN puts Eu's filled 4f levels too high, which narrows the gap of a compound of divalent Eu or closes it, and its volume can be 5% too small. It also binds trivalent Eu too weakly, by about 0.6 eV for each Eu atom beyond its usual error, in our test against measurement.", "r²SCAN can choose the wrong magnetic order in a metal."], "caution": "Some of these results are doubtful; see the notes after them.", "values": {"formation_energy_eV_per_atom": -0.179, "energy_above_hull_meV_per_atom": 6, "cohesive_energy_eV_per_atom": 3.62, "band_gap_eV": 0.0, "states_at_fermi_level_per_eV_per_atom": 0.45, "unenhanced_sommerfeld_coefficient_mJ_per_K2_per_mol_of_atoms": 1.07, "density_g_per_cm3": 8.76, "volume_Å3_per_atom": 15.82, "magnetic_order": "antiferromagnetic", "kind_of_order_is_decided_in_this_method": true, "net_moment_μB_per_formula_unit": 0.0, "dimensions_of_bonding": 3, "is_polar": false, "nearest_neighbours_Å": {"Cu–Cu": 2.49, "Cu–In": 2.66, "Eu–Cu": 2.91}, "neighbours": {"Eu1": "12 Cu (6 at 3.07 and 6 at 3.32 Å) and 6 In at 3.36 Å", "Eu2": "18 Cu (6 at 2.91 and 12 at 3.25 Å) and 2 In at 3.34 Å", "Cu1": "9 Cu (3 at 2.49, 3 at 2.53 and 3 at 2.91 Å) and 3 Eu at 2.91 Å", "Cu2": "3 Cu at 2.49 Å, 4 In (1 at 2.66 and 3 at 3.00 Å) and 3 Eu at 3.07 Å", "Cu3": "7 Cu (2 at 2.49, 4 at 2.52 and 1 at 2.53 Å), 2 In at 2.84 Å and 3 Eu (2 at 3.25 and 1 at 3.32 Å) [icosahedron]", "In": "10 Cu (1 at 2.66, 6 at 2.84 and 3 at 3.00 Å) and 4 Eu (1 at 3.34 and 3 at 3.36 Å)"}, "lowest_mixture_of_other_formulas": [{"formula": "EuCu5", "space_group": "P6/mmm", "share_of_atoms": 0.429, "formation_energy_eV_per_atom": -0.108, "structure_is_from": "the Materials Project"}, {"formula": "Cu", "share_of_atoms": 0.357}, {"formula": "EuIn2", "space_group": "P6_3/mmc", "share_of_atoms": 0.214, "formation_energy_eV_per_atom": -0.647, "structure_is_from": "the Materials Project"}], "energy_above_that_mixture_meV_per_atom": 6}, "measured": ["Measured at an unlisted temperature: a = 5.093 Å and c = 30.557 Å (Bigun et al., Chemistry of Materials, 2017; COD 4002710). The relaxed volume is 3.2% smaller. In the measured cell, the relaxed fractional coordinates put every atom within 0.04 Å of its measured place.", "Measured: volume 16.35 Å³/atom (293 K, diffraction)."], "structure": {"cell": {"a": 5.042, "c": 30.181}, "sites": [["Eu", "3a", 0, 0, 0], ["Eu", "3b", 0, 0, 0.5], ["Cu", "6c", 0, 0, 0.1659], ["Cu", "6c", 0, 0, 0.3012], ["Cu", "18h", 0.1664, 0.8336, 0.901], ["In", "6c", 0, 0, 0.3892]], "relaxed_in": "r²SCAN", "before_relaxation": {"source": "a measured one from the Crystallography Open Database", "space_group": "R-3m", "cell": {"a": 5.093, "c": 30.557}, "sites": [["Eu", "3a", 0, 0, 0], ["Eu", "3b", 0, 0, 0.5], ["Cu", "6c", 0, 0, 0.1659], ["Cu", "6c", 0, 0, 0.3024], ["Cu", "18h", 0.1665, 0.8335, 0.9017], ["In", "6c", 0, 0, 0.3897]]}}, "notes_on_the_results": {"notes": ["Another structure of this formula, one built by analogy with a form of PrCu₅In, in space group Pnma, lies 2 meV per atom above the crystal, which counts as a tie, and has nearly the same volume.", "The relaxed crystal is itself among the listed phases, and the Materials Project or the COD lists a sample in its space group."]}, "run_times": {"relaxation_and_ground_state": ["r²SCAN single point (14 atoms, 49 k-points, spin-polarised): 17 s on 4 vCPUs (AMD EPYC).", "r²SCAN single point, 11 runs (spin-polarised): from 11 s (14 atoms, 256 k-points, light settings) to 2.3 min (56 atoms, 100 k-points) on 16 vCPUs (AMD EPYC), summing to 10 min.", "r²SCAN relaxation (14 atoms, 242 k-points, spin-polarised, 5 steps): 25 s on 16 vCPUs (AMD EPYC).", "r²SCAN single point with band energies, 2 runs (56 atoms, 100 k-points, spin-polarised): 4.0 min (bands at 56 k-points) and 4.7 min (bands at 55 k-points) on 16 vCPUs (AMD EPYC).", "Together these used 5.1 vCPU-hours."]}}